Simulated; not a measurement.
{"material": "amorphous Ga₂O₃", "defect": "P in place of O", "method": "These results are calculated by density functional theory, in the hybrid HSE06 unless a key names another functional. The film is modelled by 6 periodic cells, with no surface, which were chosen from 8 for a low energy and a wide gap. First the learned potential PET-MAD-S 1.6 quenched them from the melt at about 50 K/ps, with springs to keep hot anions from pairing. r²SCAN then aged each by keeping whichever of over 100 local disturbances lowered it, and r²SCAN+rVV10 relaxed it to zero stress. Plain r²SCAN then relaxed its atoms once more. Each site is a random O atom of a cell. The film only relaxes about the defect, and isn't melted or annealed with it, so an impurity that was there during growth may be bonded otherwise. Our plane-wave PAW DFT code relaxed each charge at fixed volume and spin, first in r²SCAN (500 eV) from distorted starts and from the neighbouring charges' structures, and then in HSE06 (450 eV) from the best of those, at the k-point (¼, ¼, ¼), with Γ too for the band edges. Spin–orbit coupling and zero-point motion are left out. Charged cells have Kumagai and Oba's correction, and vertical levels that of Gake et al., both in our own code, with the film's dielectric constants from perturbation theory in r²SCAN, at Γ in one to three of its cells.", "known_error": "In our tests, mostly on vacancies, H and main-group guests in oxides and nitrides, a site's thermodynamic level in HSE06 moved by 0.05 eV in VASP at the same structures (root mean square), by 0.2 in a cell four times as large, and by 0.2 with 60% more starts, which moved a mean of six sites by 0.1. Most hardly moved, and a few by 1 eV or more. Those starts moved HSE06's vertical levels by 0.4 eV, and formation energies in both HSE06 and r²SCAN by 0.2, apart from two sites in Si₃N₄. Where we compared them, HSE06's gaps of such cells lay from about 1.5 eV under measured ones (SiO₂ and AlN) to about 1 over (Nb₂O₅), so whether a level near an edge is in a real film's gap isn't settled.", "check_against_measurements": "In HSE06, eleven vertical levels in amorphous oxides were 0.9 eV from measured absorption, photoemission and detrapping energies (root mean square), which misses our bar of 0.6, though an absorption also has the attraction that these leave out. The error in a change was 1.2 eV, against 2.1 for predicting none. HSE06's thermodynamic levels in two silicate glasses failed against redox potentials in melts: under 80% of pairs were in order, and changes were worse than predicting none. A melt compensates each charge and these cells don't, and the errors follow the defect's charge, by about 1 eV for each unit.", "definitions": "A level is the Fermi level at which two relaxed charges are equal in energy, whatever barrier lies between them. A vertical level keeps the atoms of its first charge, and has no attraction between electron and hole. Each method's edges are its own highest filled and lowest empty levels of the same cell with nothing added. They can be tail states, and they and the film's own traps can lie on the miscoordinated atoms that a fast quench leaves. U is the level at which a charge gains an electron less that at which it loses one. It is given only at sites where every carrier is on or beside the defect, so its mean needn't be the difference of the mean levels. A carrier counts as spread if under about half of it lies in a sphere of 15 atoms' volume. So small a cell can't hold a shallow, hydrogen-like state. A state with no unpaired electron is spin-restricted. Each method has its own state of each charge, which is the lowest that it found, except that one with a spread carrier has to be 0.7 eV lower to count, and one with a carrier trapped elsewhere 0.5 eV. Charges that weren't tried can be lower, as the film itself can trap further carriers. A bond is any contact within 0.45 Å of the covalent radii's sum that no third atom bridges at over 80°. Formation energies have the Fermi level at the method's own valence edge, and exchange atoms with black P and O₂ molecules. They leave out what the glass itself gained, where undoing the defect shows a gain. An atom's spin or share is that in its Voronoi cell.", "charges_tried": ["+1", "0", "−1"], "site": "6 of 6", "place_angstrom": [8.32, 7.74, 6.36], "bonds_of_the_O_that_was_there_in_r2scan": "Ga at 1.86, Ga at 1.88, Ga at 2.09 Å", "the_host_cells_atoms_by_number_of_bonds_in_r2scan": {"Ga": {"4": 22, "5": 18, "6": 2}, "O": {"2": 3, "3": 56, "4": 4}}, "structure_before_relaxing_made_from_the_r2scan_host": {"lattice_angstrom": [[10.767, -0.296, 0.068], [-0.297, 10.896, -0.041], [0.068, -0.041, 10.843]], "positions_angstrom": {"Ga1": [1.14, 9.29, 4.59], "Ga2": [8.13, 7.17, 9.25], "Ga3": [4.79, 4.86, 0.23], "Ga4": [2.76, 0.01, 2.78], "Ga5": [1.93, 0.48, 8.75], "Ga6": [10.46, 2.01, 8.88], "Ga7": [9.62, 10.47, 2.36], "Ga8": [2.63, 6.65, 9.75], "Ga9": [4.43, 1.13, 6.6], "Ga10": [5.37, 4.27, 3.19], "Ga11": [-0.05, 8.77, 7.74], "Ga12": [5.37, 4.88, 6.39], "Ga13": [1.69, 6.55, 6.71], "Ga14": [8.33, 4.07, 7.97], "Ga15": [5.57, 1.28, 2.25], "Ga16": [6.08, 7.31, 3.98], "Ga17": [6.95, 11.04, 4.67], "Ga18": [4.02, 10.32, 0.0], "Ga19": [9.45, 6.31, 5.85], "Ga20": [8.25, 4.19, 0.0], "Ga21": [6.28, 8.05, 6.69], "Ga22": [5.65, 3.15, 8.64], "Ga23": [2.65, 7.14, 3.75], "Ga24": [8.39, 2.48, 2.87], "Ga25": [3.41, 2.12, 11.18], "Ga26": [9.33, 2.96, 5.45], "Ga27": [10.01, 5.32, 2.82], "Ga28": [4.48, 9.49, 4.92], "Ga29": [5.53, 7.92, 10.11], "Ga30": [7.33, 6.42, 1.52], "Ga31": [8.85, 9.33, 5.57], "Ga32": [0.51, 1.8, 3.92], "Ga33": [7.67, 0.89, 7.79], "Ga34": [1.18, 8.7, 1.13], "Ga35": [2.63, 3.78, 7.97], "Ga36": [0.85, 4.3, 10.81], "Ga37": [6.8, 9.46, 1.71], "Ga38": [7.45, 1.35, 10.71], "Ga39": [3.2, 9.1, 7.88], "Ga40": [9.34, 10.01, 10.29], "Ga41": [2.76, 3.79, 5.13], "Ga42": [2.18, 4.18, 2.38], "O43": [0.66, 10.89, 3.37], "O44": [6.39, 8.95, 4.95], "O45": [4.17, 9.08, 9.45], "O46": [4.62, 4.16, 4.86], "O47": [1.85, 3.05, 0.83], "O48": [8.11, 0.2, 9.44], "O49": [8.92, 5.49, 1.32], "O50": [6.5, -0.11, 2.95], "O51": [2.04, 2.83, 3.69], "O52": [9.03, 2.27, 7.66], "O53": [2.38, 5.37, 3.85], "O54": [0.07, 2.28, 5.57], "O55": [6.5, 7.65, 8.47], "O56": [3.31, 2.58, 6.48], "O57": [-0.04, 7.01, 7.15], "O58": [5.67, 0.92, 0.41], "O59": [4.03, 4.42, 1.88], "O60": [1.33, 8.23, 2.96], "O61": [5.92, 6.48, 5.75], "O62": [3.74, 1.43, 2.11], "O63": [6.7, 3.9, 7.17], "O64": [8.67, 10.06, 3.92], "O65": [8.17, 10.5, 0.97], "O66": [7.73, 10.59, 6.42], "O67": [5.39, 0.42, 5.21], "O68": [0.04, 0.58, 9.38], "O69": [8.01, 1.86, 4.66], "O70": [8.22, 2.55, 1.02], "O71": [10.43, 9.47, 0.98], "O72": [10.1, 3.4, 10.07], "O73": [6.35, 2.79, 2.83], "O74": [1.39, 9.46, 8.58], "O75": [2.65, 9.86, 1.26], "O76": [4.5, 3.23, 10.19], "O77": [6.45, 5.7, 3.11], "O78": [9.35, 8.56, 9.07], "O79": [4.35, 6.46, 10.46], "O80": [1.32, 7.36, -0.02], "O81": [1.92, 4.76, 6.51], "O82": [9.19, 4.58, 6.39], "O83": [7.26, 7.95, 2.61], "O84": [0.71, 5.12, 1.68], "O85": [3.22, 0.03, 7.41], "O86": [4.56, 8.86, 6.66], "O87": [2.82, 10.2, 4.4], "O88": [4.4, 4.49, 7.96], "O89": [2.01, 4.9, 9.48], "O90": [1.53, 2.37, 8.52], "O91": [10.02, 1.42, 2.63], "O92": [5.3, 9.14, 0.75], "O93": [4.32, 7.93, 3.7], "O94": [5.84, 1.42, 7.87], "O95": [7.25, 7.6, 0.01], "O96": [9.37, 3.82, 3.69], "O97": [3.19, 0.66, 10.14], "O98": [7.31, 2.98, 9.57], "O99": [10.65, 9.31, 6.05], "O100": [2.78, 7.21, 8.01], "O101": [6.56, 5.01, 0.49], "O102": [8.53, 5.39, 9.23], "O103": [2.04, 7.79, 5.41], "O104": [9.96, 6.56, 4.15], "P105": [8.32, 7.74, 6.36]}}, "gap_in_hse06_ev": 3.7, "gap_in_r2scan_ev": 2.48, "levels": [{"charges": "+1/0", "above_valence_edge_in_hse06_ev": 3.19, "below_conduction_edge_in_hse06_ev": 0.5, "above_valence_edge_in_r2scan_ev": 2.22}, {"charges": "0/−1", "above_valence_edge_in_hse06_ev": 2.6, "below_conduction_edge_in_hse06_ev": 1.1, "above_valence_edge_in_r2scan_ev": 1.77}, {"charges": "+1/−1", "above_valence_edge_in_hse06_ev": 2.9, "below_conduction_edge_in_hse06_ev": 0.8, "above_valence_edge_in_r2scan_ev": 1.99}], "vertical_levels": [{"from_charge": "0", "to_charge": "+1", "above_valence_edge_in_hse06_ev": 0.75, "below_conduction_edge_in_hse06_ev": 2.94}, {"from_charge": "0", "to_charge": "−1", "above_valence_edge_in_hse06_ev": 3.86, "below_conduction_edge_in_hse06_ev": -0.17, "notes_on_hse06": ["Here it lies within the conduction band."]}, {"from_charge": "−1", "to_charge": "0", "above_valence_edge_in_hse06_ev": 1.17, "below_conduction_edge_in_hse06_ev": 2.53}], "u_by_charge_in_hse06_ev": {"0": -0.59}, "gained_by_the_glass_itself_in_r2scan_ev": 0.01, "states_in_hse06": [{"charge": "+1", "unpaired_electrons": 0, "carriers": "on or beside the defect", "lowest_of_the_charges_tried_at_fermi_levels": "below 2.90 eV", "formation_energy_in_r2scan_ev": 2.94, "correction_included_in_hse06_ev": 0.25, "bonds_of_the_added_P": "O at 1.71, Ga at 2.27, Ga at 2.38 Å", "new_bonds_between_anions": ["O44–P105 at 1.71 Å"], "unpaired_electrons_tried_in_either_method": [0, 2], "starts": {"HSE06": 1, "r²SCAN": 12}, "largest_force_ev_per_angstrom": 0.04, "relaxed_positions_of_atoms_that_moved_over_0.15_angstrom": {"Ga2": [8.07, 7.12, 9.4], "Ga11": [-0.15, 8.88, 7.67], "Ga14": [8.44, 4.22, 7.87], "Ga19": [9.31, 6.44, 5.63], "Ga21": [6.02, 7.79, 7.08], "Ga29": [5.42, 7.82, 10.29], "Ga31": [9.52, 10.74, 5.59], "Ga32": [0.53, 1.9, 3.67], "Ga33": [7.63, 1.12, 7.84], "O44": [6.83, 8.84, 5.02], "O46": [4.69, 4.02, 4.87], "O51": [1.96, 3.0, 3.72], "O52": [9.1, 2.42, 7.67], "O53": [2.59, 5.45, 3.85], "O54": [-0.19, 1.88, 5.37], "O55": [6.29, 7.16, 8.76], "O57": [-0.15, 7.16, 6.99], "O61": [5.66, 6.48, 5.8], "O64": [8.78, 10.31, 3.95], "O66": [7.86, 11.03, 6.37], "O69": [7.96, 1.95, 4.54], "O79": [4.19, 6.43, 10.61], "O82": [9.24, 4.62, 6.24], "O91": [10.06, 1.45, 2.41], "O93": [4.44, 8.05, 3.81], "O95": [7.27, 7.68, 0.15], "O96": [9.59, 3.7, 3.63], "O99": [10.88, 9.62, 6.09], "O104": [10.15, 6.5, 4.05], "P105": [8.01, 8.35, 6.16]}}, {"charge": "0", "unpaired_electrons": 1, "carriers": "on or beside the defect", "formation_energy_in_r2scan_ev": 5.16, "bonds_of_the_added_P": "Ga at 2.28, Ga at 2.32, Ga at 2.45 Å", "atoms_with_most_spin": [{"atom": "P105", "spin": 0.71}], "unpaired_electrons_tried_in_either_method": [1], "starts": {"HSE06": 1, "r²SCAN": 13}, "largest_force_ev_per_angstrom": 0.041, "relaxed_positions_of_atoms_that_moved_over_0.15_angstrom": {"Ga11": [-0.24, 8.78, 7.66], "Ga19": [9.57, 6.23, 5.78], "Ga21": [6.11, 8.07, 6.84], "Ga31": [9.54, 10.7, 5.56], "Ga32": [0.52, 1.88, 3.68], "O51": [1.96, 2.96, 3.72], "O53": [2.53, 5.4, 3.83], "O54": [-0.18, 1.84, 5.39], "O55": [6.33, 7.49, 8.61], "O61": [5.76, 6.56, 5.78], "O64": [8.77, 10.18, 3.97], "O66": [7.89, 10.84, 6.41], "O78": [9.36, 8.45, 9.29], "O82": [9.32, 4.47, 6.35], "O91": [10.01, 1.42, 2.47], "O96": [9.5, 3.67, 3.68], "O99": [10.9, 9.59, 6.03], "O104": [10.23, 6.38, 4.14], "P105": [8.42, 8.03, 6.56]}}, {"charge": "−1", "unpaired_electrons": 0, "lowest_of_the_charges_tried_at_fermi_levels": "above 2.90 eV", "formation_energy_in_r2scan_ev": 6.92, "correction_included_in_hse06_ev": 0.07, "bonds_of_the_added_P": "Ga at 2.23, Ga at 2.26, Ga at 2.32, Ga at 2.51 Å", "unpaired_electrons_tried_in_either_method": [0], "starts": {"HSE06": 1, "r²SCAN": 9}, "largest_force_ev_per_angstrom": 0.011, "relaxed_positions_of_atoms_that_moved_over_0.15_angstrom": {"Ga2": [8.03, 7.18, 9.11], "Ga13": [1.89, 6.58, 6.7], "Ga19": [9.72, 6.08, 5.8], "Ga21": [6.0, 7.98, 6.76], "Ga31": [8.98, 9.47, 5.65], "O46": [4.7, 4.02, 4.85], "O53": [2.55, 5.36, 3.79], "O54": [0.03, 2.1, 5.56], "O55": [6.21, 7.49, 8.56], "O57": [0.16, 6.95, 7.15], "O61": [5.48, 6.53, 5.7], "O78": [9.4, 8.52, 9.24], "O79": [4.28, 6.45, 10.6], "O82": [9.41, 4.39, 6.43], "O86": [4.47, 9.0, 6.67], "O99": [10.79, 9.37, 6.08], "O104": [10.35, 6.33, 4.16], "P105": [8.27, 7.56, 6.64]}}]}